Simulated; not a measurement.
{"material": "amorphous Ga₀.₆Nb₀.₄O₁.₉ on Si", "family": "amorphous insulators on silicon, germanium and other cubic channels", "design": {"channel": "Si", "host": "Ga", "guest": "Nb", "share": 0.4, "nitrogen": 0}, "what": "one periodic stack of amorphous Ga₀.₆Nb₀.₄O₁.₉ and Si(001), with two interfaces", "formula": "Ga25Nb17O96Si88", "method": "A stack is periodic, with two abrupt interfaces on Si(001), and has no native oxide, interlayer, hydrogen or fixed charge. The insulator has just enough extra anions to take the electrons of the faces' cut bonds. The insulator was melted and quenched between the faces by the learned potential PET-MAD, with every mass set to 25 u, under restraints that keep the channel whole, its back bonds free of anions, the anions apart and the film unpolarised. Then r²SCAN relaxed it for up to about eight steps at one k-point, with the channel's inner planes held, and lined up the two sides by the potentials at their atoms. The insulator's edges are medians over 6 cells of the glass alone, which PET-MAD quenched and r²SCAN relaxed. They are from PBE0 with 1/ε∞ of exact exchange, in one snapshot of PET-MAD's zero-point and 300 K vibrations. The channel's edges are HSE06's at r²SCAN's lattice, with the valence edge raised as spin–orbit coupling raises r²SCAN's. The code is our DFT code, but for the channel's lattice and spin–orbit shift and the glass's ε∞, which are VASP's.", "check_against_measurements": {"summary": "This method failed its check, against internal photoemission from one group on 12 channels and photoemission from seven groups on silicon. Between channels, a change in the insulator's conduction edge over the channel's valence edge was 0.68 eV off (root mean square), where 0.5 was allowed and predicting no change gives 0.70. A change of insulator was 0.69 eV off for electrons, against 0.64, and 0.87 for holes, against 0.92. Without silica, both were about twice as far off as predicting no change. Against internal photoemission, the conduction edges of insulators other than silica lay 0.5 eV too low on silicon, on average, and 0.5 eV too high on germanium. Barriers for holes were 0.7 eV too high on average, and Al₂O₃'s and HfO₂'s on silicon 0.9 to 2.3 eV too high. Nine of the alloy channels weren't compared, SiGe among them. The channel's gap, which the barrier for electrons subtracts, is unchecked, as are the density, the permittivity and the bonds.", "properties": {}}, "caveats": ["The potential feels no long-range field, and it sets where the ions near the interface end up, and so the interface's dipole. Melting eight pairs again in r²SCAN moved their mean barriers by up to 0.7 eV, and the standard errors leave that out.", "A stack has a gap if r²SCAN gives it over 0.3 eV at its one k-point. The others are averaged in, and the mean is unsound if they are the majority.", "By our own rule, a cell is partly crystallised if its cations' strongest Bragg peak is over half a perfect crystal's. Glassy ones have 0.15 to 0.4 of it, and some lie between.", "The hybrid's gaps of these glasses can miss those of real films by about 2 eV either way. Silica's is 9.9 eV against a measured 8.9 (Afanas'ev and Stesmans, 2000)."], "this_stack": {"electron_barrier_ev": null, "hole_barrier_ev": null, "r2scan_gap_at_one_k_point_ev": 0.006}, "mean_of_all_stacks": {"electron_barrier_ev": null, "hole_barrier_ev": null, "percent_with_a_gap": 30.0}, "partly_crystallised": false, "strongest_bragg_peak_of_the_cations": 0.307, "mean_atom_of_the_channel_faces": {"bonds_to_insulator_anions": 2.0, "bonds_to_insulator_cations": 0.0, "bonds_along_the_face": 0.0, "share_with_under_four_bonds": 0.0}, "largest_force_left_ev_angstrom": 0.077, "quench_ps": 14.4, "structure_from_learned_potential": {"lattice_angstrom": [[10.88, 0.0, 0.0], [0.0, 10.88, 0.0], [0.0, 0.0, 33.989]], "sites_fractional": [["Si", 0.0156, 0.0152, 0.4019], ["Si", 0.2155, 0.2311, 0.4012], ["Si", 0.0218, 0.533, 0.4019], ["Si", 0.2279, 0.7425, 0.4042], ["Si", 0.5241, 0.0298, 0.4069], ["Si", 0.7288, 0.2298, 0.3935], ["Si", 0.516, 0.518, 0.4022], ["Si", 0.7323, 0.7172, 0.4016], ["Si", 0.119, 0.3794, 0.3614], ["Si", 0.3723, 0.1255, 0.3643], ["Si", 0.1233, 0.8761, 0.3608], ["Si", 0.3721, 0.63, 0.3637], ["Si", 0.6159, 0.376, 0.3588], ["Si", 0.8734, 0.1158, 0.3588], ["Si", 0.6235, 0.8745, 0.3656], ["Si", 0.8748, 0.6235, 0.3592], ["Si", 0.9969, 0.2505, 0.3207], ["Si", 0.2522, 0.9996, 0.3215], ["Si", 0.999, 0.7516, 0.3202], ["Si", 0.2513, 0.5007, 0.3218], ["Si", 0.493, 0.2473, 0.3206], ["Si", 0.746, 0.992, 0.3208], ["Si", 0.4984, 0.7529, 0.3225], ["Si", 0.7495, 0.4968, 0.3199], ["Si", 0.125, 0.125, 0.2801], ["Si", 0.375, 0.375, 0.2801], ["Si", 0.125, 0.625, 0.2801], ["Si", 0.375, 0.875, 0.2801], ["Si", 0.625, 0.125, 0.2801], ["Si", 0.875, 0.375, 0.2801], ["Si", 0.625, 0.625, 0.2801], ["Si", 0.875, 0.875, 0.2801], ["Si", 0.0, 0.0, 0.2401], ["Si", 0.25, 0.25, 0.2401], ["Si", 0.0, 0.5, 0.2401], ["Si", 0.25, 0.75, 0.2401], ["Si", 0.5, 0.0, 0.2401], ["Si", 0.75, 0.25, 0.2401], ["Si", 0.5, 0.5, 0.2401], ["Si", 0.75, 0.75, 0.2401], ["Si", 0.125, 0.375, 0.2001], ["Si", 0.375, 0.125, 0.2001], ["Si", 0.125, 0.875, 0.2001], ["Si", 0.375, 0.625, 0.2001], ["Si", 0.625, 0.375, 0.2001], ["Si", 0.875, 0.125, 0.2001], ["Si", 0.625, 0.875, 0.2001], ["Si", 0.875, 0.625, 0.2001], ["Si", 0.0, 0.25, 0.16], ["Si", 0.25, 0.0, 0.16], ["Si", 0.0, 0.75, 0.16], ["Si", 0.25, 0.5, 0.16], ["Si", 0.5, 0.25, 0.16], ["Si", 0.75, 0.0, 0.16], ["Si", 0.5, 0.75, 0.16], ["Si", 0.75, 0.5, 0.16], ["Si", 0.125, 0.125, 0.12], ["Si", 0.375, 0.375, 0.12], ["Si", 0.125, 0.625, 0.12], ["Si", 0.375, 0.875, 0.12], ["Si", 0.625, 0.125, 0.12], ["Si", 0.875, 0.375, 0.12], ["Si", 0.625, 0.625, 0.12], ["Si", 0.875, 0.875, 0.12], ["Si", 0.9982, 0.0003, 0.0786], ["Si", 0.2497, 0.2502, 0.0796], ["Si", 0.0041, 0.4964, 0.0824], ["Si", 0.2541, 0.7472, 0.0785], ["Si", 0.499, 0.0015, 0.0808], ["Si", 0.7505, 0.2485, 0.0791], ["Si", 0.499, 0.5028, 0.0782], ["Si", 0.7496, 0.751, 0.0801], ["Si", 0.1261, 0.3773, 0.0404], ["Si", 0.3742, 0.125, 0.0404], ["Si", 0.1224, 0.8713, 0.04], ["Si", 0.384, 0.6289, 0.0343], ["Si", 0.6232, 0.3745, 0.0396], ["Si", 0.876, 0.1255, 0.0368], ["Si", 0.6257, 0.8794, 0.0407], ["Si", 0.8792, 0.6204, 0.0447], ["Si", 0.9794, 0.2789, 0.9994], ["Si", 0.2653, 0.98, 0.002], ["Si", 0.0164, 0.7214, 0.0024], ["Si", 0.2294, 0.5199, 0.9991], ["Si", 0.5161, 0.2314, 0.9999], ["Si", 0.7225, 0.0219, 0.9988], ["Si", 0.4891, 0.7898, 0.995], ["Si", 0.7714, 0.4847, 0.0039], ["Nb", 0.718, 0.9749, 0.814], ["Nb", 0.846, 0.3862, 0.4723], ["O", 0.744, 0.9592, 0.9554], ["Ga", 0.8436, 0.6453, 0.9373], ["Nb", 0.4973, 0.4459, 0.6095], ["O", 0.236, 0.7667, 0.7546], ["O", 0.3143, 0.8555, 0.6066], ["O", 0.5407, 0.2924, 0.7438], ["O", 0.8963, 0.4098, 0.6444], ["Nb", 0.1928, 0.7323, 0.8079], ["O", 0.3703, 0.8792, 0.9905], ["O", 0.5607, 0.0449, 0.8131], ["O", 0.6211, 0.1287, 0.9895], ["O", 0.3448, 0.3756, 0.8077], ["O", 0.1167, 0.3821, 0.8631], ["Ga", 0.7474, 0.48, 0.5524], ["Nb", 0.916, 0.5955, 0.7787], ["O", 0.3958, 0.548, 0.7388], ["Nb", 0.9521, 0.4157, 0.8689], ["Nb", 0.6771, 0.192, 0.7271], ["Nb", 0.2091, 0.4719, 0.5539], ["O", 0.9779, 0.9194, 0.6784], ["O", 0.9936, 0.2787, 0.7399], ["O", 0.8953, 0.869, 0.6055], ["O", 0.8962, 0.4793, 0.8205], ["O", 0.2728, 0.6164, 0.8382], ["O", 0.6859, 0.8302, 0.841], ["O", 0.0164, 0.7177, 0.7233], ["O", 0.6597, 0.4277, 0.6302], ["O", 0.2514, 0.2873, 0.4433], ["Ga", 0.9135, 0.3893, 0.6983], ["O", 0.1687, 0.2839, 0.548], ["O", 0.0998, 0.5296, 0.7747], ["O", 0.7332, 0.9571, 0.4803], ["O", 0.6362, 0.0449, 0.7068], ["O", 0.0458, 0.0082, 0.7574], ["O", 0.3733, 0.1063, 0.5783], ["Nb", 0.4215, 0.9432, 0.8356], ["Ga", 0.1183, 0.1243, 0.9305], ["O", 0.4142, 0.0546, 0.6602], ["Nb", 0.975, 0.0326, 0.612], ["O", 0.2233, 0.9119, 0.6941], ["O", 0.472, 0.806, 0.8072], ["O", 0.5561, 0.7987, 0.9518], ["Ga", 0.6425, 0.8698, 0.7147], ["O", 0.9754, 0.1167, 0.5661], ["O", 0.8137, 0.6137, 0.5825], ["O", 0.9415, 0.7539, 0.963], ["Nb", 0.7633, 0.2827, 0.626], ["O", 0.3563, 0.4191, 0.5735], ["O", 0.7357, 0.7868, 0.68], ["Nb", 0.6146, 0.9585, 0.5167], ["O", 0.1279, 0.634, 0.4146], ["O", 0.463, 0.4647, 0.4431], ["O", 0.9751, 0.9559, 0.4427], ["O", 0.5481, 0.5552, 0.8264], ["Nb", 0.0814, 0.8807, 0.7201], ["O", 0.0824, 0.4523, 0.6929], ["O", 0.0284, 0.0506, 0.894], ["Ga", 0.2794, 0.975, 0.6472], ["O", 0.2075, 0.6178, 0.5847], ["O", 0.2447, 0.2181, 0.9049], ["O", 0.2748, 0.8107, 0.4443], ["Ga", 0.3417, 0.3945, 0.4704], ["Ga", 0.9416, 0.5337, 0.6102], ["Ga", 0.8772, 0.7929, 0.6559], ["O", 0.7667, 0.2849, 0.6905], ["O", 0.9616, 0.4871, 0.4425], ["O", 0.4914, 0.9188, 0.8836], ["Ga", 0.2933, 0.1805, 0.534], ["O", 0.3328, 0.1171, 0.8361], ["Ga", 0.3405, 0.3425, 0.9308], ["O", 0.7903, 0.1689, 0.7662], ["O", 0.2472, 0.4982, 0.5019], ["O", 0.6295, 0.1816, 0.6178], ["O", 0.8048, 0.7477, 0.4409], ["O", 0.1056, 0.2099, 0.8108], ["O", 0.3732, 0.3834, 0.8782], ["O", 0.93, 0.8075, 0.5196], ["Ga", 0.401, 0.511, 0.8436], ["O", 0.721, 0.9058, 0.7647], ["O", 0.254, 0.6712, 0.6749], ["O", 0.886, 0.0597, 0.8216], ["Ga", 0.8768, 0.8599, 0.4723], ["Nb", 0.2534, 0.2603, 0.8491], ["Ga", 0.0933, 0.6164, 0.6856], ["Ga", 0.6138, 0.7001, 0.812], ["O", 0.8054, 0.5226, 0.5053], ["O", 0.881, 0.1461, 0.639], ["O", 0.7292, 0.5627, 0.966], ["O", 0.4785, 0.9925, 0.4521], ["O", 0.693, 0.3132, 0.4877], ["O", 0.7349, 0.02, 0.8795], ["Nb", 0.9802, 0.149, 0.7807], ["Ga", 0.121, 0.3989, 0.7436], ["O", 0.2679, 0.4638, 0.9571], ["O", 0.8693, 0.5037, 0.7352], ["O", 0.5934, 0.1162, 0.5347], ["O", 0.6288, 0.1359, 0.4144], ["O", 0.4456, 0.8751, 0.521], ["O", 0.8166, 0.306, 0.4225], ["Ga", 0.8336, 0.7769, 0.5602], ["O", 0.4942, 0.7999, 0.7188], ["O", 0.2656, 0.3145, 0.7339], ["O", 0.9543, 0.2929, 0.5005], ["O", 0.2097, 0.0336, 0.9625], ["Ga", 0.3612, 0.7096, 0.7199], ["Ga", 0.5716, 0.2799, 0.5201], ["Nb", 0.3994, 0.3877, 0.755], ["O", 0.7551, 0.7483, 0.9052], ["O", 0.6258, 0.6156, 0.4129], ["Ga", 0.8828, 0.1007, 0.8787], ["O", 0.7622, 0.665, 0.7866], ["O", 0.4641, 0.2804, 0.9586], ["O", 0.5876, 0.4177, 0.5565], ["Ga", 0.4611, 0.1604, 0.6238], ["O", 0.2608, 0.0173, 0.516], ["O", 0.4306, 0.3225, 0.6399], ["Ga", 0.3422, 0.9236, 0.4756], ["Nb", 0.6598, 0.8807, 0.9125], ["O", 0.4508, 0.6033, 0.6234], ["O", 0.8725, 0.3808, 0.9903], ["O", 0.0326, 0.4485, 0.5726], ["Ga", 0.9908, 0.283, 0.5522], ["O", 0.6858, 0.8633, 0.5554], ["O", 0.0341, 0.2403, 0.9575], ["O", 0.8691, 0.2702, 0.8768], ["O", 0.022, 0.7302, 0.8077], ["O", 0.1385, 0.0382, 0.6252], ["Ga", 0.3052, 0.6884, 0.6216], ["O", 0.9252, 0.5329, 0.9064], ["O", 0.1251, 0.6242, 0.9904], ["O", 0.8215, 0.3293, 0.5744], ["Ga", 0.3461, 0.9431, 0.5605], ["O", 0.9865, 0.6599, 0.6447], ["O", 0.407, 0.2771, 0.5067], ["O", 0.2497, 0.8781, 0.832], ["O", 0.1183, 0.1213, 0.4115]]}, "structure_after_r2scan": {"lattice_angstrom": [[10.88, 0.0, 0.0], [0.0, 10.88, 0.0], [0.0, 0.0, 33.989]], "sites_fractional": [["Si", 0.0205, 0.0176, 0.4004], ["Si", 0.2204, 0.2332, 0.4006], ["Si", 0.0279, 0.5365, 0.3999], ["Si", 0.2325, 0.746, 0.4025], ["Si", 0.5306, 0.0315, 0.4062], ["Si", 0.7341, 0.2319, 0.3934], ["Si", 0.5206, 0.5216, 0.4011], ["Si", 0.7369, 0.7198, 0.4006], ["Si", 0.1233, 0.3809, 0.3608], ["Si", 0.3762, 0.1264, 0.3645], ["Si", 0.1262, 0.8781, 0.3596], ["Si", 0.3754, 0.6318, 0.3629], ["Si", 0.6201, 0.3777, 0.3588], ["Si", 0.8763, 0.1175, 0.3582], ["Si", 0.6271, 0.8766, 0.3653], ["Si", 0.8779, 0.6252, 0.3584], ["Si", 0.9993, 0.2521, 0.3206], ["Si", 0.2549, 0.0019, 0.3213], ["Si", 0.0009, 0.7531, 0.3198], ["Si", 0.2534, 0.5026, 0.3214], ["Si", 0.4961, 0.2491, 0.3208], ["Si", 0.7482, 0.9942, 0.3205], ["Si", 0.5012, 0.7548, 0.3223], ["Si", 0.7514, 0.4985, 0.3198], ["Si", 0.125, 0.125, 0.2801], ["Si", 0.375, 0.375, 0.2801], ["Si", 0.125, 0.625, 0.2801], ["Si", 0.375, 0.875, 0.2801], ["Si", 0.625, 0.125, 0.2801], ["Si", 0.875, 0.375, 0.2801], ["Si", 0.625, 0.625, 0.2801], ["Si", 0.875, 0.875, 0.2801], ["Si", 0.0, 0.0, 0.2401], ["Si", 0.25, 0.25, 0.2401], ["Si", 0.0, 0.5, 0.2401], ["Si", 0.25, 0.75, 0.2401], ["Si", 0.5, 0.0, 0.2401], ["Si", 0.75, 0.25, 0.2401], ["Si", 0.5, 0.5, 0.2401], ["Si", 0.75, 0.75, 0.2401], ["Si", 0.125, 0.375, 0.2001], ["Si", 0.375, 0.125, 0.2001], ["Si", 0.125, 0.875, 0.2001], ["Si", 0.375, 0.625, 0.2001], ["Si", 0.625, 0.375, 0.2001], ["Si", 0.875, 0.125, 0.2001], ["Si", 0.625, 0.875, 0.2001], ["Si", 0.875, 0.625, 0.2001], ["Si", 0.0, 0.25, 0.16], ["Si", 0.25, 0.0, 0.16], ["Si", 0.0, 0.75, 0.16], ["Si", 0.25, 0.5, 0.16], ["Si", 0.5, 0.25, 0.16], ["Si", 0.75, 0.0, 0.16], ["Si", 0.5, 0.75, 0.16], ["Si", 0.75, 0.5, 0.16], ["Si", 0.125, 0.125, 0.12], ["Si", 0.375, 0.375, 0.12], ["Si", 0.125, 0.625, 0.12], ["Si", 0.375, 0.875, 0.12], ["Si", 0.625, 0.125, 0.12], ["Si", 0.875, 0.375, 0.12], ["Si", 0.625, 0.625, 0.12], ["Si", 0.875, 0.875, 0.12], ["Si", 0.9982, 0.9998, 0.0786], ["Si", 0.249, 0.2505, 0.0798], ["Si", 0.003, 0.4969, 0.082], ["Si", 0.2524, 0.7474, 0.0784], ["Si", 0.498, 0.0018, 0.081], ["Si", 0.7497, 0.2487, 0.079], ["Si", 0.4988, 0.502, 0.0782], ["Si", 0.7503, 0.7499, 0.0803], ["Si", 0.1241, 0.3752, 0.04], ["Si", 0.3711, 0.1233, 0.0405], ["Si", 0.1192, 0.8695, 0.0394], ["Si", 0.3801, 0.626, 0.0346], ["Si", 0.6208, 0.3731, 0.0389], ["Si", 0.8752, 0.1244, 0.0366], ["Si", 0.6241, 0.8771, 0.0413], ["Si", 0.8767, 0.6195, 0.0438], ["Si", 0.9777, 0.2774, 0.9992], ["Si", 0.2624, 0.9787, 0.0023], ["Si", 0.0149, 0.7185, 0.0016], ["Si", 0.2263, 0.5171, 0.999], ["Si", 0.5127, 0.228, 0.0003], ["Si", 0.719, 0.0216, 0.0004], ["Si", 0.4832, 0.7879, 0.9977], ["Si", 0.77, 0.482, 0.0036], ["Nb", 0.7186, 0.953, 0.8138], ["Nb", 0.8587, 0.3894, 0.4712], ["O", 0.7405, 0.957, 0.9563], ["Ga", 0.8424, 0.6404, 0.9368], ["Nb", 0.5109, 0.455, 0.6072], ["O", 0.2341, 0.7742, 0.7511], ["O", 0.3273, 0.8649, 0.6051], ["O", 0.5596, 0.3243, 0.7454], ["O", 0.9146, 0.4154, 0.6438], ["Nb", 0.183, 0.7222, 0.8033], ["O", 0.3683, 0.8797, 0.9897], ["O", 0.561, 0.0226, 0.8116], ["O", 0.6183, 0.1265, 0.9888], ["O", 0.3344, 0.3704, 0.8086], ["O", 0.1175, 0.3808, 0.8627], ["Ga", 0.7598, 0.4828, 0.5502], ["Nb", 0.9123, 0.5942, 0.7783], ["O", 0.4182, 0.579, 0.7383], ["Nb", 0.9536, 0.4085, 0.8678], ["Nb", 0.6878, 0.2148, 0.7279], ["Nb", 0.2203, 0.4812, 0.5524], ["O", 0.9959, 0.9307, 0.6721], ["O", 0.0178, 0.2903, 0.7399], ["O", 0.9022, 0.8766, 0.6027], ["O", 0.9049, 0.4722, 0.8174], ["O", 0.263, 0.6162, 0.8375], ["O", 0.6883, 0.8011, 0.8346], ["O", 0.019, 0.7326, 0.7177], ["O", 0.6735, 0.4359, 0.6284], ["O", 0.2562, 0.2873, 0.4432], ["Ga", 0.9378, 0.3912, 0.6977], ["O", 0.1819, 0.2911, 0.5477], ["O", 0.1103, 0.5482, 0.7732], ["O", 0.7406, 0.9628, 0.4765], ["O", 0.646, 0.0671, 0.7086], ["O", 0.0429, 0.0161, 0.7526], ["O", 0.3859, 0.1139, 0.5759], ["Nb", 0.4183, 0.9302, 0.834], ["Ga", 0.1104, 0.1178, 0.9309], ["O", 0.4301, 0.0634, 0.6572], ["Nb", 0.9884, 0.0366, 0.6116], ["O", 0.2383, 0.9318, 0.6933], ["O", 0.4652, 0.7912, 0.8035], ["O", 0.5523, 0.792, 0.9539], ["Ga", 0.6498, 0.8887, 0.7118], ["O", 0.9864, 0.1229, 0.5659], ["O", 0.8236, 0.6185, 0.5802], ["O", 0.9412, 0.7498, 0.9614], ["Nb", 0.7782, 0.2907, 0.6259], ["O", 0.37, 0.4324, 0.5708], ["O", 0.7454, 0.8087, 0.6768], ["Nb", 0.6197, 0.9612, 0.5119], ["O", 0.132, 0.6384, 0.4133], ["O", 0.4684, 0.4704, 0.4424], ["O", 0.9843, 0.9573, 0.4416], ["O", 0.5137, 0.534, 0.8124], ["Nb", 0.0944, 0.8911, 0.7172], ["O", 0.102, 0.4644, 0.6925], ["O", 0.0213, 0.0412, 0.8944], ["Ga", 0.2931, 0.986, 0.6456], ["O", 0.2208, 0.6289, 0.5821], ["O", 0.2371, 0.2116, 0.9043], ["O", 0.2808, 0.8149, 0.4425], ["Ga", 0.3468, 0.3981, 0.4686], ["Ga", 0.9508, 0.5404, 0.6087], ["Ga", 0.8903, 0.8033, 0.6546], ["O", 0.7813, 0.2961, 0.6895], ["O", 0.97, 0.4894, 0.4408], ["O", 0.4895, 0.9011, 0.8812], ["Ga", 0.3028, 0.1867, 0.5319], ["O", 0.3381, 0.1048, 0.8366], ["Ga", 0.3326, 0.3342, 0.9319], ["O", 0.8031, 0.197, 0.7661], ["O", 0.2527, 0.5028, 0.5], ["O", 0.645, 0.1899, 0.6164], ["O", 0.8102, 0.7482, 0.44], ["O", 0.112, 0.2015, 0.812], ["O", 0.3729, 0.3761, 0.88], ["O", 0.9371, 0.8126, 0.5178], ["Ga", 0.3794, 0.5001, 0.8447], ["O", 0.7285, 0.9063, 0.7616], ["O", 0.2628, 0.6871, 0.6725], ["O", 0.8825, 0.0516, 0.8184], ["Ga", 0.8835, 0.8625, 0.4703], ["Nb", 0.2548, 0.2485, 0.8485], ["Ga", 0.1031, 0.6278, 0.6836], ["Ga", 0.5995, 0.6832, 0.8052], ["O", 0.8184, 0.5276, 0.5037], ["O", 0.897, 0.1548, 0.6379], ["O", 0.7272, 0.5572, 0.9647], ["O", 0.4896, 0.9916, 0.4523], ["O", 0.7045, 0.3197, 0.4877], ["O", 0.734, 0.0005, 0.8765], ["Nb", 0.9823, 0.1512, 0.7806], ["Ga", 0.1429, 0.4124, 0.7437], ["O", 0.2637, 0.46, 0.9568], ["O", 0.8856, 0.5098, 0.7322], ["O", 0.6004, 0.1176, 0.5317], ["O", 0.6329, 0.1392, 0.4142], ["O", 0.4501, 0.8749, 0.5196], ["O", 0.8257, 0.3031, 0.4227], ["Ga", 0.8397, 0.784, 0.5583], ["O", 0.4962, 0.8286, 0.711], ["O", 0.299, 0.3563, 0.7352], ["O", 0.9675, 0.2985, 0.5], ["O", 0.2065, 0.0303, 0.9623], ["Ga", 0.3689, 0.7321, 0.718], ["Ga", 0.5806, 0.2828, 0.5183], ["Nb", 0.4282, 0.4268, 0.7614], ["O", 0.7481, 0.7449, 0.9055], ["O", 0.6298, 0.6192, 0.412], ["Ga", 0.8793, 0.0899, 0.8755], ["O", 0.7483, 0.6421, 0.7816], ["O", 0.4583, 0.2725, 0.9586], ["O", 0.6001, 0.421, 0.5552], ["Ga", 0.4767, 0.1684, 0.6208], ["O", 0.2707, 0.0241, 0.5145], ["O", 0.4431, 0.3299, 0.6359], ["Ga", 0.3494, 0.9243, 0.4748], ["Nb", 0.6541, 0.8747, 0.9159], ["O", 0.4623, 0.6117, 0.6214], ["O", 0.8718, 0.3798, 0.9893], ["O", 0.0459, 0.4552, 0.5723], ["Ga", 0.0048, 0.2884, 0.5515], ["O", 0.6896, 0.8633, 0.5503], ["O", 0.0296, 0.2386, 0.9566], ["O", 0.8708, 0.2611, 0.8725], ["O", 0.0105, 0.7332, 0.8043], ["O", 0.1541, 0.047, 0.6217], ["Ga", 0.318, 0.6981, 0.6197], ["O", 0.9181, 0.5297, 0.9031], ["O", 0.1238, 0.6222, 0.9891], ["O", 0.8361, 0.3368, 0.5739], ["Ga", 0.3571, 0.9509, 0.5588], ["O", 0.9959, 0.6676, 0.6421], ["O", 0.4164, 0.2826, 0.5049], ["O", 0.2464, 0.8661, 0.8271], ["O", 0.1216, 0.1246, 0.4102]]}, "definitions": "The barrier for holes is the channel's valence edge less the insulator's, and that for electrons is the insulator's conduction edge less the channel's. By our own rule, the glass's valence edge passes over one filled level for every 20 anions, which in oxides usually puts it 0.2 to 0.7 eV under the highest, and with nitrogen can put it further. Its conduction edge passes over up to as many empty levels that are spread over fewer than ten atoms.", "notes_on_the_results": {"why_null": "Most of this design's stacks have no gap, so charge can cross their interfaces and pin the line-up. The mean barriers are left null, as are those of each stack with no gap."}, "run_times": ["r²SCAN and HSE06 on the channel's crystal in our DFT code (8 atoms): 26 s on 16 vCPUs (Intel Xeon).", "melt, quench and vibrations of the glass with PET-MAD, 6 runs (110 atoms): 2,118 to 2,703 s each on 4 vCPUs (AMD EPYC).", "r²SCAN relaxation of the glass in our DFT code, 6 runs (110 atoms): 186 to 774 s each on 16 vCPUs (AMD EPYC, Intel Xeon).", "levels of the glass in our DFT code, once with HSE06 and twice with dielectric-dependent PBE0, 6 runs (110 atoms): 382 to 676 s each on 16 vCPUs (AMD EPYC, Intel Xeon).", "melt and quench of the insulator on the channel with PET-MAD, 10 runs (226 atoms): 1,170 to 1,591 s each on 16 vCPUs (AMD EPYC).", "r²SCAN relaxation of the stack in our DFT code, 10 runs (226 atoms): 183 to 488 s each on 16 vCPUs (AMD EPYC, Intel Xeon)."]}